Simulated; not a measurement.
{"formula": "Mg2NiGa2", "space_group": "C2/m", "property": "plasma frequency and Fermi velocity", "method": {"name": "r²SCAN", "program": "The DFT code and BoltzTraP2 26.3.1", "known_error": "In our tests on 28 metals, its plasma frequencies missed the measured ones by 13% in the median and were mostly too high, most of all in the magnets Fe and FeSn, at 1.7 and 2.6 times the measured."}, "notes": ["BoltzTraP2 interpolated the bands from 7352 irreducible k-points. The sums over the Fermi surface are at 300 K, without spin–orbit coupling. The plasma frequency is Drude's, unscreened. All electrons are taken to have one mean free path λ, which isn't calculated. Correlations that make electrons heavier are left out."], "values": {"plasma_frequency_eV": 5.96, "rms_fermi_velocity_1e5_m_per_s": 8.31, "resistivity_times_mean_free_path_1e-16_ohm_m2": 12.0, "lowest_plasma_frequency_eV": 4.81, "highest_plasma_frequency_eV": 6.87, "resistivity_times_mean_free_path_along_best_axis_1e-16_ohm_m2": 9.4, "resistivity_times_mean_free_path_along_worst_axis_1e-16_ohm_m2": 16.7}, "structure": {"cell": {"a": 9.63, "b": 4.07, "c": 9.702, "beta": 116.46}, "sites": [["Mg", "4i", -0.0005, 0, 0.1678], ["Mg", "4i", 0.1894, 0, 0.614], ["Ni", "4i", 0.282, 0, 0.1557], ["Ga", "4i", 0.3439, 0, 0.9392], ["Ga", "4i", 0.4798, 0, 0.6194]], "relaxed_in": "r²SCAN", "starting_structure": "a calculated one from the Alexandria database"}, "ground_state": {"method": "r²SCAN", "program": "dft", "energy_above_hull_meV_per_atom": 48, "magnetic_order": "none"}, "notes_on_the_results": {"notes": ["The plasma frequency is 6.87 eV along b, 6.01 at 11° from the normal to the ab plane and 4.81 at 11° from a, with a root mean square of 5.96. On their own k-mesh, these sums have 0.33 states per eV and atom at the Fermi level.", "The resistivity times λ is 9.40 × 10⁻¹⁶ Ω m² along b, 11.9 at 12° from the normal to the ab plane and 16.7 at 12° from a, with a harmonic mean of 12.0."]}, "run_times": {"this_property": ["r²SCAN single point with band energies, 13 runs (10 atoms, 288 k-points): from 12 s (bands at 134 k-points) to 39 s (bands at 1,838 k-points) on 16 vCPUs, summing to 5.4 min.", "BoltzTraP2, band interpolation and Boltzmann transport, 4 runs (10 atoms, 7 bands): from 7 s (134 irreducible k-points) to 34 s (2,683 irreducible k-points) on 4 vCPUs (AMD EPYC), summing to 59 s.", "BoltzTraP2, band interpolation and Boltzmann transport (10 atoms, 7 bands, 7,352 irreducible k-points): 2.4 min on 32 vCPUs (Intel Xeon).", "Together these used 2.8 vCPU-hours."]}}